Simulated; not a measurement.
{"formula": "Zr2CuSi", "space_group": "P2_1/m", "property": "electric field gradients and quadrupole couplings", "method": {"name": "r²SCAN", "program": "dft", "known_error": "In our tests on 74 crystals, none a known magnet or with a U, 83 quadrupole couplings lay typically 10% from the measured ones, but small ones can be far off, and in four salts with nearly degenerate d orbitals Fe's Mössbauer splittings were mostly 1.6 to 3 times too large."}, "notes": ["The gradients are for atoms at rest. Vzz is the tensor's principal value of largest size. A coupling is the size of eQVzz/h, for the isotope's tabulated quadrupole moment Q (Stone, IAEA, INDC(NDS)-0833, 2021). A site's number counts its element's sites in the structure's order.", "The gradients are those of the magnetic state, whose order, uneven filling of the orbitals or slight distortion can give a site a gradient or an asymmetry that the structure's symmetry forbids. Where it makes a site's atoms differ, the largest is given. An NQR line leaves out the hyperfine field of that order, which would split it."], "caution": "Some of these results are doubtful; see the notes after them.", "structure": {"cell": {"a": 5.383, "b": 3.729, "c": 7.612, "beta": 110.56}, "sites": [["Zr", "2e", 0.2061, 0.25, 0.4228], ["Zr", "2e", 0.2113, 0.25, 0.9321], ["Cu", "2e", 0.642, 0.25, 0.7862], ["Si", "2e", 0.6481, 0.25, 0.2885]], "relaxed_in": "r²SCAN", "starting_structure": "a calculated one from the Alexandria database"}, "values": {"sites": {"Zr1": {"Vzz_1e21_V_per_m2": -0.89, "asymmetry": 0.37, "isotope": "91Zr", "quadrupole_coupling_size_MHz": 3.78, "highest_NQR_line_MHz": 1.1}, "Zr2": {"Vzz_1e21_V_per_m2": -2.92, "asymmetry": 0.07, "isotope": "91Zr", "quadrupole_coupling_size_MHz": 12.4, "highest_NQR_line_MHz": 3.72}, "Cu": {"Vzz_1e21_V_per_m2": -1.17, "asymmetry": 0.67, "Vzz_axis": "at 52° to its shortest bond (to Si)", "isotope": "63Cu", "quadrupole_coupling_size_MHz": 6.21, "highest_NQR_line_MHz": 3.33}, "Si": {"Vzz_1e21_V_per_m2": 0.38, "asymmetry": 0.47}}}, "ground_state": {"method": "r²SCAN", "program": "dft", "energy_above_hull_meV_per_atom": 46, "magnetic_order": "antiferromagnetic"}, "notes_on_the_results": {"notes": ["By Löwdin's projections, Cu's d orbitals hold 9.59 electrons, and dxy + dx²−y² − (dxz + dyz)/2 − dz² is +0.01, with z along the axis of Vzz. These counts move charge from anions to cations, so they compare only between sites with like neighbours, and to about 0.03 electron. A positive imbalance makes Vzz more positive, but uneven p orbitals, which aren't counted, often outweigh it.", "At Zr1, Zr2 and Si, a coarser mesh of k-points may change the gradient by up to a quarter, or by 0.04 × 10²¹ V/m² where it is small.", "The remaining notes are on the crystal's structure and ground state.", "Each spin is spread over several atoms or lies between them. The spin density's absolute value adds up to 0.54 μB per formula unit, and the moments within atomic spheres, without their signs, to 0.25. The state that counts as parallel spins has a net moment of 0.37 μB per formula unit. DFT often gives a metal weak moments that the real one lacks, so this one's may not be real."]}, "run_times": {"this_property": ["r²SCAN single point with electric field gradients (16 atoms, 700 k-points, spin-polarised): 1.7 min on 16 vCPUs (Intel Xeon).", "r²SCAN single point with electric field gradients (16 atoms, 330 k-points, spin-polarised): 3.9 min on 4 vCPUs (Intel Xeon).", "r²SCAN single point (16 atoms, 330 k-points, spin-polarised): 4.5 min on 4 vCPUs (Intel Xeon).", "Together these used 60 vCPU-minutes."]}}